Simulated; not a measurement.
{"formula": "VO(SeO4)", "space_group": "C2/c", "property": "Bader charges", "method": {"name": "r²SCAN, with Bader's analysis of the density", "program": "our DFT code", "known_error": "In our tests on over 100 crystals, our DFT code's and VASP's mean charges of an element differed by 0.01 e in the median, and by about 0.3 e at most, in perchlorates, where our DFT code's match a calculation with all the electrons."}, "notes": ["Sites are numbered by element in the order of the structure's list, and are given only where an element's atoms differ by 0.05 e or more.", "A Bader charge is not an oxidation state: in a salt it's usually smaller, and in an alloy it also counts how the atoms share the space.", "Our own script averages the atoms' charges, and gives any maximum of the density on a bond between two like atoms of a non-metal or metalloid to those atoms.", "The remaining notes are on the crystal's structure and ground state.", "r²SCAN can choose the wrong magnetic order, or give one to a crystal that really has none."], "caution": "The crystal's structure or ground state is in some doubt; see the notes after the results.", "structure": {"cell": {"a": 7.436, "b": 7.559, "c": 7.055, "beta": 118.76}, "sites": [["V", "4a", 0, 0, 0], ["Se", "4e", 0, 0.3802, 0.25], ["O", "4e", 0, 0.9546, 0.25], ["O", "8f", 0.0149, 0.2602, 0.4523], ["O", "8f", 0.1955, 0.4832, 0.8413]], "relaxed_in": "r²SCAN", "starting_structure": "a calculated one from the Alexandria database"}, "values": {"mean_charges_e": {"V": 2.26, "Se": 3.02, "O": -1.05}, "charges_of_unlike_sites_e": {"O1": -0.97, "O2": -1.08, "O3": -1.07}, "mean_basin_volumes_Å3": {"V": 7.0, "Se": 8.0, "O": 14.4}}, "ground_state": {"method": "r²SCAN", "program": "our DFT code", "energy_above_hull_meV_per_atom": 124, "magnetic_order": "antiferromagnetic"}, "notes_on_the_results": {"notes": ["The remaining notes are on the crystal's structure and ground state.", "Another structure of this formula, one built by analogy with a form of VSO₅, in space group Pnma, lies 27 meV per atom below the crystal.", "Without a U, the gap in r²SCAN of a compound with moments on an open d shell can be several times too narrow."]}, "run_times": {"this_property": ["Our DFT code, r²SCAN single point with Bader charges (28 atoms, 120 k-points, spin-polarised): 35 s on 16 vCPUs (AMD EPYC)."]}}